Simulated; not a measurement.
{"formula": "Zr4ZnGa", "space_group": "I422", "property": "relaxed structure and formation energy", "method": {"name": "r²SCAN", "program": "dft", "known_error": "On alloys and other crystals with few anions or none in our tests, it missed measured formation enthalpies by 0.05 eV per atom and volumes by 1.5% on average. Its competing phases and elements may have used one too. Put on one zero, their energies agreed within 0.13 meV per atom in nine of ten, but about one magnetic run in fifty ended in another state."}, "notes": ["A learned potential took the relaxation's first steps, and DFT finished it. No distortion of lower symmetry was looked for, except any that an order of spins or orbitals brings, so the crystal may be unstable against one.", "The hull is built from a list of measured and predicted phases of these elements, in the same method. Most of those were relaxed by a learned potential and then loosely by DFT, which in a few left the potential's cell as it was.", "In our tests the cohesive energies of 22 transition metals missed by 0.4 eV per atom on average, and a compound carries its elements' errors in proportion.", "The states at the Fermi level are averaged over about 0.1 eV.", "The formation energy is relative to ω-Zr (lower in r²SCAN than its usual form), hcp Zn and α-Ga.", "Our list of phases has no other structure of this formula, so none was compared."], "values": {"formation_energy_eV_per_atom": -0.355, "energy_above_hull_meV_per_atom": 17, "cohesive_energy_eV_per_atom": 4.87, "band_gap_eV": 0.0, "states_at_fermi_level_per_eV_per_atom": 0.67, "unenhanced_sommerfeld_coefficient_mJ_per_K2_per_mol_of_atoms": 1.59, "density_g_per_cm3": 6.87, "volume_Å3_per_atom": 20.14, "magnetic_order": "none", "dimensions_of_bonding": 3, "is_polar": false, "nearest_neighbours_Å": {"Zn–Ga": 2.52, "Zr–Zn": 2.91}, "neighbours": {"Zr": "2 Zn at 2.91 Å, 2 Ga at 2.91 Å and 11 Zr (7 at 2.99 to 3.29 and 4 at 3.72 Å)", "Zn": "2 Ga at 2.52 Å (180° apart) and 8 Zr at 2.91 Å", "Ga": "2 Zn at 2.52 Å (180° apart) and 8 Zr at 2.91 Å"}, "lowest_mixture_of_other_formulas": [{"formula": "Zr2Ga", "space_group": "I4/mcm", "share_of_atoms": 0.5, "formation_energy_eV_per_atom": -0.53, "structure_is_from": "the Materials Project"}, {"formula": "ZrZn", "space_group": "Pm-3m", "share_of_atoms": 0.333, "formation_energy_eV_per_atom": -0.322, "structure_is_from": "the Materials Project"}, {"formula": "Zr", "share_of_atoms": 0.167}], "energy_above_that_mixture_meV_per_atom": 17}, "structure": {"cell": {"a": 6.923, "c": 5.042}, "sites": [["Zr", "8j", 0.1525, 0.6525, 0.25], ["Zn", "2a", 0, 0, 0], ["Ga", "2b", 0, 0, 0.5]], "relaxed_in": "r²SCAN", "before_relaxation": {"source": "a calculated one from the Alexandria database", "space_group": "I422", "cell": {"a": 6.949, "c": 5.056}, "sites": [["Zr", "8j", 0.1525, 0.6525, 0.25], ["Zn", "2a", 0, 0, 0], ["Ga", "2b", 0, 0, 0.5]]}}, "notes_on_the_results": {"notes": ["The relaxed crystal is itself among the listed phases, one from Alexandria.", "No lower state came from starting with parallel or opposed spins."]}, "run_times": {"relaxation_and_ground_state": ["The learned potential PET-MAD, first guess at the structure, which DFT may not use (6 atoms): 15 s on 4 vCPUs (AMD EPYC).", "r²SCAN single point, 11 runs: from 9 s (6 atoms, 256 k-points, light settings) to 28 s (12 atoms, 128 k-points, spin-polarised, light settings) on 4 vCPUs (AMD EPYC), summing to 3.4 min.", "r²SCAN relaxation (6 atoms, 7×7×7 k-mesh, 9 steps): 31 s on 4 vCPUs (AMD EPYC).", "r²SCAN relaxation (6 atoms, 720 k-points, 6 steps): 13 s on 16 vCPUs (AMD EPYC).", "r²SCAN single point with band energies (6 atoms, 360 k-points, bands at 216 k-points): 34 s on 4 vCPUs (AMD EPYC).", "Together these used 22 vCPU-minutes."]}}